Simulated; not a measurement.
{"formula": "Mg2Zn2Ga7", "space_group": "C2/m", "property": "plasma frequency and Fermi velocity", "method": {"name": "r²SCAN", "program": "The DFT code and BoltzTraP2 26.3.1", "known_error": "In our tests on 28 metals, its plasma frequencies missed the measured ones by 13% in the median and were mostly too high, most of all in the magnets Fe and FeSn, at 1.7 and 2.6 times the measured."}, "notes": ["BoltzTraP2 interpolated the bands from 6161 irreducible k-points. The sums over the Fermi surface are at 300 K, without spin–orbit coupling. The plasma frequency is Drude's, unscreened. All electrons are taken to have one mean free path λ, which isn't calculated. Correlations that make electrons heavier are left out."], "values": {"plasma_frequency_eV": 6.45, "rms_fermi_velocity_1e5_m_per_s": 9.85, "resistivity_times_mean_free_path_1e-16_ohm_m2": 12.6, "lowest_plasma_frequency_eV": 5.38, "highest_plasma_frequency_eV": 6.94, "resistivity_times_mean_free_path_along_best_axis_1e-16_ohm_m2": 11.3, "resistivity_times_mean_free_path_along_worst_axis_1e-16_ohm_m2": 16.1}, "structure": {"cell": {"a": 8.151, "b": 6.477, "c": 8.414, "beta": 115.98}, "sites": [["Mg", "4i", 0.1507, 0, 0.8666], ["Zn", "4g", 0, 0.2997, 0], ["Ga", "2c", 0, 0, 0.5], ["Ga", "4i", 0.4324, 0, 0.2361], ["Ga", "8j", 0.2102, 0.2122, 0.3354]], "relaxed_in": "r²SCAN", "starting_structure": "a calculated one from the Alexandria database"}, "ground_state": {"method": "r²SCAN", "program": "dft", "energy_above_hull_meV_per_atom": 115, "magnetic_order": "none"}, "notes_on_the_results": {"notes": ["The plasma frequency is 6.94 eV at 14° from a, 6.89 along b and 5.38 at 14° from the normal to the ab plane, with a root mean square of 6.45. On their own k-mesh, these sums have 0.30 states per eV and atom at the Fermi level.", "The resistivity times λ is 11.3 × 10⁻¹⁶ Ω m² along b, 11.4 at 19° from a and 16.1 at 19° from the normal to the ab plane, with a harmonic mean of 12.6."]}, "run_times": {"this_property": ["r²SCAN single point with band energies, 11 runs (11 atoms, 240 k-points): from 8 s (bands at 113 k-points) to 54 s (bands at 2,444 k-points) on 16 vCPUs, summing to 5.2 min.", "BoltzTraP2, band interpolation and Boltzmann transport, 4 runs (11 atoms, 6 bands): from 15 s (113 irreducible k-points) to 47 s (2,444 irreducible k-points) on 4 vCPUs (AMD EPYC), summing to 98 s.", "BoltzTraP2, band interpolation and Boltzmann transport (11 atoms, 6 bands, 6,161 irreducible k-points): 94 s on 32 vCPUs (AMD EPYC).", "Together these used 2.3 vCPU-hours."]}}